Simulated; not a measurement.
{"formula": "MgCr2O7", "space_group": "P2_1", "property": "relaxed structure and formation energy", "method": {"name": "r²SCAN", "program": "dft", "known_error": "On oxides and halides in our tests, it missed measured formation enthalpies by 0.07 eV per atom and volumes by 1% on average. Its competing phases and elements may have used one too. Put on one zero, their energies agreed within 0.13 meV per atom in nine of ten, but about one magnetic run in fifty ended in another state."}, "notes": ["The hull is built from a list of measured and predicted phases of these elements, in the same method. Most of those were relaxed by a learned potential and then loosely by DFT, which in a few left the potential's cell as it was.", "In our tests the cohesive energies of 22 transition metals missed by 0.4 eV per atom on average, and a compound carries its elements' errors in proportion.", "A label such as Cr1 counts that element's sites, in the structure's order.", "The formation energy is relative to hcp Mg, antiferromagnetic bcc Cr and O₂ molecules.", "In a chromate or an alkali metal's vanadate, the gap in r²SCAN can be too wide, as four were by 15 to 23% in our tests."], "caution": "Some of these results are doubtful; see the notes after them.", "values": {"formation_energy_eV_per_atom": -1.986, "energy_above_hull_meV_per_atom": 54, "cohesive_energy_eV_per_atom": 4.84, "band_gap_eV": 2.51, "gap_is_direct": false, "least_direct_gap_eV": 2.53, "density_g_per_cm3": 2.78, "volume_Å3_per_atom": 14.33, "magnetic_order": "none", "dimensions_of_bonding": 3, "is_polar": true, "nearest_neighbours_Å": {"Cr–O": 1.56, "Mg–O": 2.0}, "neighbours": {"Mg": "7 O (5 at 2.00 to 2.19 and 2 at 2.50 to 2.57 Å) [distorted MgO₇ pentagonal bipyramid]", "Cr1 and Cr2": "4 O at 1.56 to 1.79 Å [CrO₄ tetrahedron, uneven bonds, angles 105 to 112°]", "O1 and O2": "1 Cr at 1.62 to 1.63 Å and 2 Mg (1 at 2.09 to 2.11 and 1 at 2.50 to 2.57 Å)", "O3, O4 and O6": "1 Cr at 1.60 to 1.63 Å and 1 Mg at 2.00 to 2.19 Å", "O5": "2 Cr at 1.72 and 1.79 Å (131° apart)", "O7": "1 Cr at 1.56 Å"}, "shortest_distances_of_other_pairs_Å": {"Mg–Cr": 3.16, "Cr–Cr": 3.19, "Mg–Mg": 3.86}, "lowest_mixture_of_other_formulas": [{"formula": "MgCrO4", "space_group": "Cmcm", "share_of_atoms": 0.6, "formation_energy_eV_per_atom": -2.278, "structure_is_from": "the Materials Project"}, {"formula": "Cr5O12", "space_group": "Pbcn", "share_of_atoms": 0.34, "formation_energy_eV_per_atom": -1.969, "structure_is_from": "the Materials Project"}, {"formula": "O2", "space_group": "C2/m", "share_of_atoms": 0.06, "formation_energy_eV_per_atom": -0.028, "structure_is_from": "the Materials Project"}], "energy_above_that_mixture_meV_per_atom": 52}, "structure": {"cell": {"a": 6.669, "b": 6.744, "c": 6.56, "beta": 103.74}, "sites": [["Mg", "2a", 0.03, 0, 0.1471], ["Cr", "2a", 0.0828, 0.5017, 0.348], ["Cr", "2a", 0.4384, 0.5817, 0.7591], ["O", "2a", 0.0316, 0.6904, 0.1894], ["O", "2a", 0.0477, 0.3064, 0.1996], ["O", "2a", 0.0592, -0.0009, 0.4865], ["O", "2a", 0.2784, 0.498, 0.8899], ["O", "2a", 0.3334, 0.5097, 0.4933], ["O", "2a", 0.3317, 0.9881, 0.1596], ["O", "2a", 0.4433, 0.8135, 0.7668]], "relaxed_in": "r²SCAN", "before_relaxation": {"source": "a calculated one from the Alexandria database", "space_group": "P2_1", "cell": {"a": 6.665, "b": 6.562, "c": 7.452, "beta": 107.43}, "sites": [["Mg", "2a", 0.0239, 0, 0.1135], ["Cr", "2a", 0.0843, 0.5162, 0.3241], ["Cr", "2a", 0.4281, 0.5835, 0.7415], ["O", "2a", 0.0386, 0.6747, 0.1352], ["O", "2a", 0.0723, 0.2843, 0.239], ["O", "2a", 0.091, 0.0469, 0.572], ["O", "2a", 0.2563, 0.4793, 0.8337], ["O", "2a", 0.3293, 0.5619, 0.488], ["O", "2a", 0.3412, 0.969, 0.1829], ["O", "2a", 0.4545, 0.82, 0.7919]]}}, "notes_on_the_results": {"notes": ["DFT reaches this structure both by itself and after a learned potential has taken the relaxation's first steps. No distortion of lower symmetry was looked for, except any that an order of spins or orbitals brings, so the crystal may be unstable against one.", "The crystal's relaxation moved far from the starting structure.", "Through its 7 O, Mg shares edges with 2 Mg and 1 Cr, and corners with 5 Cr. Through its 4 O, Cr1 shares an edge with 1 Mg, and corners with 3 Mg and 1 Cr (Cr–O–Cr 131°). Through its 4 O, Cr2 shares corners with 2 Mg and 1 Cr (Cr–O–Cr 131°).", "The crystal lies 54 meV per atom above another structure of this formula, one from our own calculations in space group R-3. That structure has a formation energy of −2.040 eV per atom and 16.6 Å³ per atom, and is listed with 10 atoms in its primitive cell. On its own mesh of k-points, that structure's gap is 2.9 eV in r²SCAN.", "No lower state came from starting with parallel or opposed spins.", "The band gap is indirect, from Γ to the zone-boundary point k = (0, 0, 0.5). The least direct gap lies at the zone-boundary point k = (0, 0, 0.5). Here k is in the reciprocal axes of the conventional cell."]}, "run_times": {"relaxation_and_ground_state": ["The learned potential PET-OMat, first guess at the structure, which DFT may not use (20 atoms): 10 s on 4 vCPUs (Intel Xeon).", "r²SCAN single point, 3 runs (20 atoms): from 9 s (3×3×3 k-mesh, light settings) to 27 s (30 k-points, spin-polarised) on 4 vCPUs (AMD EPYC), summing to 61 s.", "r²SCAN single point, 7 runs: from 13 s (20 atoms, 60 k-points, spin-polarised, light settings) to 36 s (40 atoms, 36 k-points, spin-polarised, light settings) on 16 vCPUs (AMD EPYC), summing to 2.0 min.", "r²SCAN relaxation, 3 runs (20 atoms): from 7 s (3×3×3 k-mesh, 2 steps) to 22 s (36 k-points, 10 steps) on 16 vCPUs (AMD EPYC), summing to 50 s.", "r²SCAN single point with band energies, 2 runs (20 atoms, 36 k-points): 11 s (bands at 32 k-points) and 18 s (bands at 99 k-points) on 16 vCPUs (AMD EPYC).", "r²SCAN single point with band energies (20 atoms, 36 k-points, bands at 11 k-points): 19 s on 4 vCPUs (AMD EPYC).", "Together these used 59 vCPU-minutes."]}}